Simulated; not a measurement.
{"material": "amorphous Si₄₈N₄₇H₅ at 2.860 g/cm³", "nominal_atomic_percent": {"H": 5.0, "N": 47.0, "Si": 48.0}, "how_its_cells_were_made": "Learned potentials (NEPs) cooled 6 melts of about 104 atoms (starting temperature 4000 K) at 8.8 to 35 K/ps, at the stated density. Of several coolings of each, the amorphous one of lowest energy was annealed by the learned potential PET-MAD. The amorphous ones were 4 from NEP89 and 2 from the NEP fitted to PBEsol. VASP, in r²SCAN+rVV10 without spin, then relaxed each glass's atoms at 0 K. Springs hindered gas molecules from forming while it was hot. The density is an input. So fast a quench leaves far more dangling bonds than a real film has, and the composition may really crystallise or unmix.", "cells": 6, "density": {"method": "It's an input.", "g_per_cm3": 2.86}, "pressure": {"method": "The static pressure at that density, in r²SCAN+rVV10 by our DFT code.", "known_error": "It was within 1.5 GPa of VASP's in 19 films. It depends on the quench, and isn't a prediction of a deposited film's stress.", "gpa": -0.7}, "thermal_conductivity": {"method": "Calculated by the harmonic theory of Allen and Feldman, in r²SCAN+rVV10 without spin, by our plane-wave PAW DFT code. That relaxed each cell's atoms again at its volume, to 0.003 eV/Å, and found its force constants by perturbation theory, at 500 eV and the k-point (¼, ¼, ¼). They were interpolated to 4×4×4 wavevectors, with the long-ranged forces of the Born charges. A mode's diffusivity sums its couplings to the others by the heat flux, and we gave that sum's delta function a Gaussian's standard deviation of 1.6 to 1.7 meV, which is four spacings of the lower half of the modes. The modes have Bose–Einstein statistics, and the structure is frozen at every temperature. Anharmonicity, the long free paths of sound waves, any electrons' heat and a film's interfaces are left out.", "known_error": "It failed its check, and can read far too low. For 17 films of silicon nitride, silicon and carbon at room temperature, it gave a median 0.7 of the measured value, and 0.4 to 1.0 for eight in ten. It told them apart no better than one constant does. Hydrogenated silicon came out at a third of the measured value, and a bulk diamond-like carbon at under a tenth. Three carbon films read 0.8 to 1.5 at room temperature, and 0.4 to 0.9 at 100 K.", "numerical_tests": "In tests on ten networks' cells, more k-points moved the value at 300 K by 1% or less, and the Born charges' forces by up to 3%. Twice the atoms raised silicon's by 11%. VASP's force constants, with our own sum, agreed within about 1% in one cell.", "cautions": ["Some of these results are doubtful; see the notes after them."], "at_300_k_w_per_m_k": 1.22, "its_standard_error_over_the_cells": 0.02, "by_cell_at_300_k_w_per_m_k": {"1": 1.22, "2": 1.21, "3": 1.22, "4": 1.16, "5": 1.23, "6": 1.29}, "thermal_diffusivity_at_300_k_mm2_per_s": 0.6, "by_temperature_w_per_m_k": {"100 K": 0.479, "150 K": 0.757, "200 K": 0.962, "250 K": 1.11, "300 K": 1.22, "400 K": 1.37, "500 K": 1.45, "600 K": 1.5}, "notes_on_the_results": {"cautions": ["In cell 6, halving or doubling the Gaussian changes the value at 300 K by 12%.", "In every cell, halving or doubling the Gaussian changes the value at 100 K by 13 to 26%."]}}, "minimum_thermal_conductivity": {"method": "Cahill and Pohl's formula, for comparison, with the speeds of sound from Voigt's averages of VASP's r²SCAN+rVV10 elastic constants. For those a learned potential proposed how the ions follow a strain.", "known_error": "For 17 films, the value at 300 K was a median 0.75 of the measured one, and 0.55 to 1.5 for eight in ten. It told them apart no better than one constant does.", "longitudinal_and_transverse_speeds_km_per_s": [9.64, 5.6], "at_300_k_w_per_m_k": 1.5, "at_high_temperature_w_per_m_k": 2.3}, "thermodynamics": {"method": "Our harmonic sums over the same r²SCAN+rVV10 modes of our DFT code, at constant volume.", "known_error": "They weren't checked against measurements. They leave out anharmonicity, expansion, the glass transition and the configurational entropy.", "heat_capacity_j_per_g_k": {"100 K": 0.176, "150 K": 0.335, "200 K": 0.481, "250 K": 0.607, "300 K": 0.712, "400 K": 0.866, "500 K": 0.966, "600 K": 1.03}, "vibrational_entropy_at_300_k_j_per_k_and_mole_of_atoms": 10.8, "zero_point_energy_mev_per_atom": 109.0}, "vibrations": {"method": "Our sums over the same harmonic r²SCAN+rVV10 modes and Allen–Feldman diffusivities of our DFT code, with the cells pooled. A participation ratio is 1 where all atoms share a mode's energy equally.", "known_error": "They weren't checked against measurements. In four cells of various glasses, VASP's wavenumbers agreed within about 5 cm⁻¹ (root mean square). So small a cell describes the lowest band poorly, and overstates a localised mode's participation ratio.", "columns": ["per cent of the modes", "their mean diffusivity in mm²/s", "per cent of the conductivity at 300 K", "their mean participation ratio at Γ", "per cent of the infrared intensity at Γ, by the Born charges of every cell"], "by_wavenumber_per_cm": {"0 to 200": [8.5, 1.244, 29.6, 0.4, 0.5], "200 to 400": [26.8, 0.684, 44.9, 0.48, 3.7], "400 to 600": [21.5, 0.44, 17.8, 0.42, 10.6], "600 to 800": [16.4, 0.202, 4.3, 0.24, 29.2], "800 to 1000": [19.5, 0.199, 2.9, 0.21, 46.7], "1000 to 1200": [5.3, 0.19, 0.5, 0.12, 6.7], "1200 to 1400": [0.4, 0.009, 0.0, 0.02, 0.3], "1800 to 2000": [0.1, 0.003, 0.0, 0.01, 0.1], "2000 to 2200": [0.3, 0.002, 0.0, 0.01, 0.7], "2200 to 2400": [1.0, 0.001, 0.0, 0.01, 0.8], "2400 to 2600": [0.1, 0.0, 0.0, 0.01, 0.0], "2600 to 2800": [0.1, 0.0, 0.0, 0.01, 0.0], "2800 to 3000": [0.1, 0.003, 0.0, 0.01, 0.3], "3200 to 3400": [0.1, 0.001, 0.0, 0.01, 0.2], "3400 to 3600": [0.1, 0.0, 0.0, 0.01, 0.1]}}, "dielectric_response": {"method": "Perturbation theory in r²SCAN+rVV10 by our DFT code, on a shifted 2×2×2 mesh, with the ions' part from the harmonic modes at Γ. One soft mode can dominate that part in a cell, so these are medians over every cell.", "known_error": "These weren't checked against measurements, and defect levels in a quenched cell's gap can inflate them. In 16 cells the electronic constant was a median 7% above that of a method in VASP, and the static one 11%.", "electronic_dielectric_constant": 5.92, "static_dielectric_constant": 10.2, "mean_born_charges_e": {"H": -0.5, "N": -2.73, "Si": 2.72}}, "run_times": ["r²SCAN+rVV10 relaxation, perturbation theory with a field and Allen–Feldman sums in our DFT code, 6 runs (103 to 104 atoms): 610 to 742 s each on 16 vCPUs (AMD EPYC)."]}